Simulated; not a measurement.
{"formula": "Ba2Pt6SiAs", "space_group": "R-3m", "property": "Bader charges", "method": {"name": "r²SCAN, with Bader's analysis of the density", "program": "our DFT code", "known_error": "In our tests on over 100 crystals, our DFT code's and VASP's mean charges of an element differed by 0.01 e in the median, and by about 0.3 e at most, in perchlorates, where our DFT code's match a calculation with all the electrons."}, "notes": ["A Bader charge is not an oxidation state: in a salt it's usually smaller, and in an alloy it also counts how the atoms share the space.", "Our own script averages the atoms' charges, and gives any maximum of the density on a bond between two like atoms of a non-metal or metalloid to those atoms.", "Electrons between the atoms, as in an electride, count as an atom's unless the density has a maximum there.", "The values leave out spin–orbit coupling."], "values": {"mean_charges_e": {"Ba": 1.38, "Pt": -0.7, "Si": 1.39, "As": 0.06}, "mean_basin_volumes_Å3": {"Ba": 24.8, "Pt": 23.0, "Si": 10.1, "As": 15.4}}, "structure": {"cell": {"a": 6.709, "c": 16.377}, "sites": [["Ba", "6c", 0, 0, 0.2888], ["Pt", "18h", 0.135, 0.865, 0.1137], ["Si", "3a", 0, 0, 0], ["As", "3b", 0, 0, 0.5]], "relaxed_in": "r²SCAN", "starting_structure": "a calculated one from the Alexandria database"}, "ground_state": {"method": "r²SCAN", "program": "our DFT code", "energy_above_hull_meV_per_atom": 47, "magnetic_order": "none"}, "run_times": {"this_property": ["Our DFT code, r²SCAN single point with Bader charges (10 atoms, 432 k-points): 39 s on 4 vCPUs (AMD EPYC)."]}}